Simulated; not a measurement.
{"formula": "YRuB4", "space_group": "Pbam", "property": "optical response and colour of a metal", "method": {"name": "r²SCAN", "program": "dft", "known_error": "In our tests on 21 metals, its reflectance near 633 nm missed the measured one by 4 percentage points in the median, but by 19 to 28 in copper, TiN and AuAl₂, and in an earlier test by 38 in VN."}, "notes": ["The spectrum is that of independent particles, without local fields or spin–orbit coupling. The free electrons' damping isn't calculated, but taken as 0.1 eV. The transitions between bands are smeared by 0.1 eV, and their lifetimes, which would smooth peaks and dips, are left out.", "A reflectance is a flat surface's at normal incidence, and the colour is that of its mirror reflection in daylight. They and ε are means over polarisations. The film is free-standing and has that mean ε, and the sunlight is AM1.5G. The sphere is far smaller than the wavelength, and a value for a range is a mean over photon energy.", "The lowest plasmon is taken as the first energy at which ε₁ rises through zero with an ε₂ under 2, or under 5 if that zero is sharp. The strongest peak of energy loss can lie far higher. Over 8 eV ε₁ often grazes zero, so the plasmon can be many eV wide, and another zero could have counted. Its energy hasn't been tested against measurement."], "values": {"unscreened_plasma_energy_of_free_electrons_eV": 2.76, "least_unscreened_plasma_energy_over_polarisations_eV": 2.54, "polarisation_of_plasmon_and_onset": "along b", "lowest_plasmon_eV": 20.58, "interband_onset_eV": null, "reflectance_percent": {"450 nm": 43, "550 nm": 43, "633 nm": 43, "650 nm": 43}, "permittivity_at_633_nm": {"ε1": 10, "ε2": 15}, "interband_ε2": {"0.5 eV": 33, "0.75 eV": 22, "1 eV": 19, "1.25 eV": 17, "1.5 eV": 13, "2 eV": 14, "3 eV": 14, "5 eV": 10}, "colour_CIELAB": {"L*": 72, "a*": -2, "b*": 0, "C*": 2}, "sunlight_absorbed_by_an_opaque_piece_percent": 54, "daylight_through_a_10_nm_film_percent": 28, "width_of_hyperbolic_range_eV": 0.0, "absorption_of_a_small_sphere_in_water_um2_per_um3": {"400 to 700 nm": 11, "700 to 1350 nm": 5.7}, "mean_interband_ε2_from_800_to_2500_nm": 20}, "structure": {"cell": {"a": 5.948, "b": 11.507, "c": 3.554}, "sites": [["Y", "4g", 0.1283, 0.15, 0], ["Ru", "4g", 0.1399, 0.4075, 0], ["B", "4h", 0.0243, 0.6913, 0.5], ["B", "4h", 0.1118, 0.5465, 0.5], ["B", "4h", 0.1368, 0.9698, 0.5], ["B", "4h", 0.2119, 0.8148, 0.5]], "relaxed_in": "r²SCAN", "starting_structure": "a calculated one from the Materials Project"}, "ground_state": {"method": "r²SCAN", "program": "dft", "energy_above_hull_meV_per_atom": 0, "magnetic_order": "none"}, "notes_on_the_results": {"notes": ["The free electrons' plasma energy is 2.76 eV (2.9 along a, 2.9 along b and 2.5 along c). The plasmon is given for light polarised along b, where the crystal conducts best. That polarisation's ε₁ first rises through zero at 0.45 eV, but with an ε₂ of 49 that is too damped to count as a plasmon. The lowest zero that is sharp, or has little loss, is the plasmon at 20.58 eV.", "Up to 8 eV, the mean ε₂ of the transitions between bands has a local peak of 17 at 2.5 eV. For light polarised along b, the ε₂ of the transitions between bands is already over 1 at 0.3 eV, the lowest energy that is looked at, so no onset is given. A clear window, in which it stays under 1 just above the plasmon, is looked for only where the plasmon lies under 5 eV.", "At 633 nm, depending on the polarisation, it reflects 39% along a, 43% along b and 47% along c, a contrast of 8 points.", "Between 0.5 and 5 eV, a small sphere of it in water absorbs with its most prominent peak at 1.49 eV, where its cross-section for each volume is 7.7 μm² per μm³ and ε is 4.3 + 11i for the polarisation that absorbs most. By 5 eV that cross-section has risen further, to 44. The sphere's plasmon needs ε₁ near −3.5 and a small ε₂.", "From 4.93 eV to 8 eV, the highest that is looked at, ε₁ is negative for one polarisation and positive for another, and that is the widest of several such stretches. But to count as hyperbolic it has to be larger in size than ε₂ in both, and no such range is 0.05 eV wide. Within that stretch it comes nearest at 5.28 eV, where ε is 2.1 + 8.2i along a, 1.7 + 7.8i along b and −2.9 + 12i along c."]}, "run_times": {"this_property": ["r²SCAN single point with independent-particle optics (24 atoms, 252 k-points, 126-point k-mesh for the optics, 202 bands, k·p interpolation between the k-points): 53 s on 16 vCPUs (AMD EPYC)."]}}